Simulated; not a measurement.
{"formula": "Ta5Nb5Rh2", "space_group": "C2/m", "property": "orbital make-up of the electronic states", "method": {"name": "r²SCAN, with Löwdin's projections of the states", "program": "our DFT code", "known_error": "In our tests on 61 crystals, our DFT code and VASP agreed within 0.05 eV on a centre and 1 point on a share nine times in ten, but another choice of orbitals often changes a share by 10 to 60% of itself, and typically moves a centre by 0.1 eV, or by 0.3 for an early metal's d and 0.7 for a metal's p."}, "notes": ["Our DFT code projects the states on free atoms' orbitals, made orthogonal by Löwdin's method, and our own script averages over energy, so counts and shares are approximate.", "A shell's centre is the mean energy of the middle 80% of its filled states, over all its element's atoms, and its marks are the means around their 10% and 90% points. Its count includes its share of the bonds, so a formally empty shell has one too.", "Energies are from the Fermi level, and states are counted down to −12 eV, or −17 for Ta 5d and Nb 4d. A shell may have gaps between its marks, so its centre is a mean and needn't be a level. Weight in a distant band can pull a mark far out, and the centre too.", "Densities of states are of both spins, and are converged to about 5%, except beside narrow peaks and in dips. Those at the Fermi level are averaged over about 0.1 eV, so beside a steep edge they take in its tail.", "The rest of the states lies in shells that aren't named, such as most elements' outer s, or in no orbital, as between the atoms. Most metals' empty p shells aren't projected on, so their neighbours' counts and shares take in part of that weight.", "These states are calculated without spin–orbit coupling, which would split Ta 5d."], "values": {"filled_shells": {"Ta 5d": {"electrons_per_atom": 4.0, "centre_eV": -2.03, "lower_mark_eV": -4.1, "upper_mark_eV": -0.5}, "Nb 4d": {"electrons_per_atom": 4.2, "centre_eV": -2.12, "lower_mark_eV": -4.3, "upper_mark_eV": -0.6}, "Rh 4d": {"electrons_per_atom": 8.2, "centre_eV": -3.38, "lower_mark_eV": -4.6, "upper_mark_eV": -1.5}}, "states_at_the_fermi_level_per_eV_per_atom": 0.61, "mean_states_per_eV_per_atom_in_ranges_from_the_fermi_level": {"−1.5 to 0 eV": 1.12, "−0.3 to 0 eV": 0.71, "0 to 0.3 eV": 0.65, "0 to 1.5 eV": 0.81}, "shares_at_the_fermi_level_percent": {"Ta 5d": 36, "Nb 4d": 36, "Rh 4d": 15, "the rest": 13}, "states_at_the_fermi_level_per_eV_per_atom_of_its_element": {"Ta 5d": 0.52, "Nb 4d": 0.52, "Rh 4d": 0.55}}, "structure": {"cell": {"a": 13.804, "b": 4.6, "c": 7.984, "beta": 125.34}, "sites": [["Ta", "2a", 0, 0, 0], ["Ta", "4i", 0.0858, 0, 0.4205], ["Ta", "4i", 0.1661, 0, 0.8376], ["Nb", "2d", 0, 0.5, 0.5], ["Nb", "4i", 0.2497, 0, 0.2574], ["Nb", "4i", 0.4177, 0, 0.0873], ["Rh", "4i", 0.3337, 0, 0.6689]], "relaxed_in": "r²SCAN", "starting_structure": "a calculated one from the Alexandria database"}, "ground_state": {"method": "r²SCAN", "program": "our DFT code", "energy_above_hull_meV_per_atom": 50, "magnetic_order": "none"}, "notes_on_the_results": {"notes": ["Within 1.5 eV of the Fermi level the density of states, per eV and atom and averaged over about 0.1 eV, is highest (1.41) at −0.95 eV. Within 1.5 eV of the Fermi level it is lowest (0.60) at +0.05 eV."]}, "run_times": {"this_property": ["Our DFT code, r²SCAN single point with density of states (12 atoms, 9×9×9 k-mesh, 17×17×17 k-mesh for the density of states): 2.1 min on 16 vCPUs (AMD EPYC)."]}}